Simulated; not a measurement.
{"formula": "AgCrF6", "space_group": "P-1", "property": "lattice thermal conductivity", "of": {"temperature_K": 300}, "method": {"name": "the phonons' Boltzmann equation with three-phonon, four-phonon and isotope scattering but none by spins, and wave-like tunnelling between branches, on forces from r²SCAN+U", "program": "The DFT code, phono3py 4.13 and FourPhonon 1.3, with our own scripts for the force constants", "known_error": "In our test of r²SCAN near 300 K on 44 crystals that are bonded in three dimensions, it lay typically 13% above single crystals' measured values and 50% above polycrystals', and one in ten was off by a factor of 2. None of those was a metal or a magnet, or held hydrogen."}, "notes": ["The crystal is taken as perfectly ordered, and any mixing of its elements on one kind of site, as in a solid solution, would usually lower the conductivity, and greatly if their masses differ widely.", "The conductivity is a mean over directions, for the perfect lattice as it is at 0 K, whether or not that survives to this temperature.", "The force constants were fitted to the forces in 46 randomly displaced supercells, with Born charges found by perturbation theory with PBEsol+U, on the crystal as relaxed in that, with a U of 5 eV on Ag and 2.8 eV on Cr.", "The forces are those of the ferrimagnetic state that was calculated, at 0 K. Heat that the spins carry is left out, and so is their scattering of phonons. That scattering would lower the lattice's part, above all where the spins are disordered. In our test at 300 K, MnF₂, MnO and MnTe, and NiO and Fe₂O₃ with a U, came out at 0.7 to 1.4 times their measured conductivities, but Cr₂O₃ at 3.4 times.", "The strongest bonds set the cubic forces' share, which says little of a loosely held atom.", "The carriers' medians are weighted by the heat that each mode carries, and that of the free path needn't be the product of the other two. These medians follow whichever modes still carry the heat, so more scattering can raise them.", "The carriers' speed along a direction is only its part that way, and the figures that name no direction are of the mean.", "Branches are counted from the lowest at each wavevector.", "The phonons' mesh has 1,331 wavevectors, and a listed mode's share of the heat is that of all its equivalent wavevectors together. The modes nearest Γ also stand for the longer waves that the mesh misses, so their shares, and those of the lowest frequencies, depend on the mesh. The four-phonon rates are sampled at random, so the lifetime and share of a mode that is scattered mostly that way can be far off.", "Tunnelling between branches is in the conductivity, and is left out of the shares of the heat and of the medians.", "An element's sites are numbered in the order in which the structure lists them.", "The heat capacity and the diffusivity too are the vibrations' alone.", "Wavevectors q are in the reciprocal axes of the conventional cell.", "The remaining notes are on the crystal's structure and ground state.", "r²SCAN+U can choose the wrong magnetic order, or give one to a crystal that really has none.", "With a U, an order of the d orbitals can distort a crystal far more than it really does."], "caution": "The crystal's structure or ground state is in some doubt; see the notes after the results.", "values": {"conductivity_W_per_m_K": 3.1, "conductivity_by_axis_W_per_m_K": {"a": 3.5, "b": 2.5, "c": 4.1}, "principal_conductivities_W_per_m_K": [1.6, 3.2, 4.5], "isotopically_pure_conductivity_W_per_m_K": 3.1, "conductivity_in_100_nm_grains_W_per_m_K": 2.5, "conductivity_by_axis_within_one_100_nm_grain_W_per_m_K": {"a": 2.9, "b": 2.1, "c": 3.4}, "frequency_below_which_heat_is_carried_in_100_nm_grains_cm-1": {"50%": 53, "90%": 230}, "percent_of_heat_by_the_lowest_three_branches_in_100_nm_grains": 77, "lattice_thermal_diffusivity_mm2_per_s": 1.2, "isochoric_heat_capacity_MJ_per_m3_K": 2.65, "heat_carriers": {"median_free_path_nm": 13, "median_speed_km_per_s": 2.4, "median_lifetime_ps": 5.2, "percent_of_heat_capacity_that_carries_half_the_heat": 1.6}, "heat_carriers_along_the_best_direction": {"median_speed_km_per_s": 2.2, "median_lifetime_ps": 5.8, "percent_of_heat_capacity_that_carries_half_the_heat": 0.79}, "heat_carriers_along_the_worst_direction": {"median_speed_km_per_s": 1.5, "median_lifetime_ps": 4.8, "percent_of_heat_capacity_that_carries_half_the_heat": 0.73}, "frequency_below_which_heat_is_carried_cm-1": {"50%": 47, "90%": 172}, "percent_of_heat_by_frequency_cm-1": {"0 to 50": 54, "50 to 100": 29, "100 to 150": 5, "150 to 200": 3, "200 to 250": 1, "250 to 300": 1, "300 to 350": 1, "350 to 400": 2, "over 400": 4}, "percent_of_heat_by_branch": {"1": 29, "2": 32, "3": 20, "4": 3, "5": 2, "6": 1, "7 to 24": 13}, "modes_that_carry_the_most_heat": [{"branch": 2, "at": "q = (0, 1/11, −1/11)", "equivalent_wavevectors": 2, "frequency_cm-1": 18, "speed_km_per_s": 4.1, "lifetime_ps": 33, "percent_of_heat": 2.2}, {"branch": 3, "at": "q = (0, 0, 1/11)", "equivalent_wavevectors": 2, "frequency_cm-1": 25, "speed_km_per_s": 4.2, "lifetime_ps": 35, "percent_of_heat": 2.1}, {"branch": 3, "at": "q = (1/11, 0, 0)", "equivalent_wavevectors": 2, "frequency_cm-1": 26, "speed_km_per_s": 4.6, "lifetime_ps": 19, "percent_of_heat": 1.6}, {"branch": 3, "at": "q = (1/11, −1/11, 0)", "equivalent_wavevectors": 2, "frequency_cm-1": 24, "speed_km_per_s": 4.0, "lifetime_ps": 24, "percent_of_heat": 1.5}, {"branch": 1, "at": "q = (1/11, −1/11, 0)", "equivalent_wavevectors": 2, "frequency_cm-1": 17, "speed_km_per_s": 3.5, "lifetime_ps": 28, "percent_of_heat": 1.4}, {"branch": 3, "at": "q = (0, 1/11, −1/11)", "equivalent_wavevectors": 2, "frequency_cm-1": 24, "speed_km_per_s": 4.1, "lifetime_ps": 17, "percent_of_heat": 1.1}, {"branch": 2, "at": "q = (1/11, 0, 0)", "equivalent_wavevectors": 2, "frequency_cm-1": 22, "speed_km_per_s": 3.7, "lifetime_ps": 19, "percent_of_heat": 1.1}, {"branch": 2, "at": "q = (1/11, 0, −1/11)", "equivalent_wavevectors": 2, "frequency_cm-1": 15, "speed_km_per_s": 2.1, "lifetime_ps": 51, "percent_of_heat": 0.9}], "heat_capacity_weighted_anharmonic_linewidth_percent_of_frequency": 3.8, "cubic_forces_at_classical_thermal_displacements_percent_of_harmonic": 19, "four_phonon_percent_of_heat_carrying_phonons_scattering": 19, "tunnelling_percent_of_conductivity": 8}, "structure": {"cell": {"a": 4.902, "b": 5.03, "c": 5.399, "alpha": 113.91, "beta": 91.47, "gamma": 118.26}, "sites": [["Ag", "1a", 0, 0, 0], ["Cr", "1f", 0.5, 0, 0.5], ["F", "2i", 0.1423, 0.5944, 0.287], ["F", "2i", 0.2708, 0.1432, 0.7192], ["F", "2i", 0.4288, 0.1643, 0.2654]], "relaxed_in": "r²SCAN+U (U = 1 eV on Cr)", "starting_structure": "a guess, made by putting other elements into a structure that a learned potential had relaxed, and scaling its cell"}, "ground_state": {"method": "r²SCAN+U", "program": "dft", "energy_above_hull_meV_per_atom": 0, "magnetic_order": "ferrimagnetic"}, "notes_on_the_results": {"notes": ["The direction of the lowest principal value lies 4° from the normal to a and c.", "The conductivity would be 23% higher without four-phonon scattering, and unchanged in the relaxation-time approximation.", "Our own correction for the longest sound waves, which phono3py's mesh samples poorly, gives 9% of the conductivity.", "The grains' walls are taken to scatter every phonon. The conductivity in grains includes 0.26 W/(m K) of tunnelling, which was calculated again with the walls' scattering added to the modes' widths. The values by axis within one grain include tunnelling.", "Tunnelling isn't calculated again for the mean values without four-phonon scattering and with one isotope of each element, but is held at 0.26 W/(m K).", "By the fitted force constants, the lowest optical mode at Γ is 112 cm⁻¹, with 100% of its kinetic energy on F (45% on F2 and 32% on F1); and the lowest mode of the waves that double the cell, at q = (0, 1/2, 0), is 36 cm⁻¹, moving the atoms mostly along a, with 45% of its kinetic energy on Ag, 36% on F (14% on F3 and 13% on F2) and 19% on Cr. Under 40 cm⁻¹ the fit can be off by tens of cm⁻¹, and can hide a weak instability. A mode can be low because its atoms are heavy, so these shares needn't show which atom is held most loosely.", "A separate calculation of its harmonic spectrum, by frozen waves, found no imaginary mode at its own wavevectors.", "The remaining notes are on the crystal's structure and ground state.", "The crystal's relaxation began in space group R-3 with 8 atoms in the primitive cell, and didn't keep that symmetry.", "The crystal has moments on Ag, which has no U, and in our tests on such compounds the gap in r²SCAN+U was typically a third of HSE06's."]}, "run_times": {"this_property": ["Drawing of randomly displaced supercells: 3 s on 4 vCPUs (AMD EPYC).", "r²SCAN+U single point, 50 runs (spin-polarised): from 79 s (128 atoms, 4 k-points) to 13 min (160 atoms, 2×2×2 k-mesh) on 16 vCPUs, summing to 3.3 h.", "PBEsol+U single point, 4 runs (spin-polarised): from 12 s (8 atoms, 392 k-points) to 59 s (32 atoms, 128 k-points) on 16 vCPUs (Intel Xeon), summing to 2.1 min.", "PBEsol+U search for the lowest filling of the orbitals (32 atoms, 8 k-points, spin-polarised, light settings): 4.2 min on 4 vCPUs (Intel Xeon).", "PBEsol+U relaxation, 3 runs (32 atoms, spin-polarised): from 70 s (54 k-points, 10 steps) to 95 s (54 k-points, 8 steps) on 16 vCPUs (Intel Xeon), summing to 4.0 min.", "PBEsol+U single point with band energies, 2 runs (8 atoms, 392 k-points, spin-polarised): 13 s (bands at 60 k-points) and 17 s (bands at 588 k-points) on 16 vCPUs (Intel Xeon).", "PBEsol+U DFPT permittivity and Born charges with their ground state (8 atoms, 392 k-points, further k-points of its own for the field's response, spin-polarised): 1.8 min on 16 vCPUs (Intel Xeon).", "phono3py and FourPhonon, phonon Boltzmann transport with three-phonon scattering and randomly sampled four-phonon processes, after a fit of force constants to given forces (8 atoms, 1,331 three-phonon q-points): 9.6 min on 16 vCPUs (Intel Xeon).", "Together these used 58 vCPU-hours."]}}